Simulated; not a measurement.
{"formula": "GeTe", "space_group": "R3m", "property": "core-level shift in X-ray photoemission", "of": {"line": "Te 3d", "reference": "NiTe₂, in space group 164"}, "method": {"name": "r²SCAN without spin–orbit coupling, with a core electron taken out of one atom in a supercell of 32 atoms, and the valence electrons relaxed (ΔSCF). Our own script subtracts the reference crystal's result", "program": "VASP 6.6.1, with our DFT code and pydefect 0.10.1 for a charged supercell's images", "known_error": "In our tests on 31 lines of mostly covalent crystals with a gap and no oxygen or halogen, it missed the measured shifts by 0.3 eV on average, usually too high, and by about 0.9 in diamond, AlN and ZnS, while in ionic oxides most shifts were about 1 eV too high."}, "notes": ["The hole leaves the supercell charged. The screening part includes a correction of +0.06 eV for its periodic images, with the electrons' permittivity of 31.0 to 39.9 that our DFT code gives in r²SCAN.", "Counted from the valence band's top, as the known error's measurements of such crystals are too, a shift tells as much of that top as of the atom's charge. Counted from the Fermi level, as most spectra are, the line would lie higher by up to that top's real distance from the conduction band. The top is r²SCAN's, whose error differs between kinds of state, so a small shift between two crystals with unlike tops may be the functional's.", "If the valence band's top is mainly of the p states of Te, spin–orbit coupling would raise it, and the shift with it, by tenths of an eV.", "A positive shift is a higher binding energy than the reference's. The initial-state part is from the level's depth in the ground state, and the screening part is positive where the hole is screened less well than in the reference. Satellites, vibrations and surfaces are left out.", "The level's depth is from the crystal's own cell, and the screening part from two runs of the supercell with the same settings, with the hole and without. There the hole's atom is a species of its own, and the others may have softer PAW files.", "The reference was calculated at its measured structure.", "The remaining notes are on the crystal's structure and ground state.", "A real form can lie above another if it is made at high pressure or temperature. DFT can also misrank two forms, as r²SCAN puts rutile above anatase, and hcp Co above bcc.", "Without spin–orbit coupling, a narrow gap in r²SCAN+rVV10 of a compound of Sb, Te, Hg or Tl can be too wide as well as too narrow."], "caution": "The crystal's structure or ground state is in some doubt; see the notes after the results.", "values": {"binding_energy_from_the_valence_band_top_eV": 572.79, "binding_energy_shift_eV": 0.17, "initial_state_part_eV": -0.24, "screening_part_eV": 0.4, "counted_from": "the valence band's top", "reference_counted_from": "the Fermi level"}, "structure": {"cell": {"a": 4.172, "c": 10.81}, "sites": [["Ge", "3a", 0, 0, 0], ["Te", "3a", 0, 0, 0.4677]], "relaxed_in": "r²SCAN+rVV10", "starting_structure": "a calculated one from the Materials Project"}, "ground_state": {"method": "r²SCAN+rVV10", "program": "our DFT code", "energy_above_hull_meV_per_atom": 24, "magnetic_order": "none"}, "notes_on_the_results": {"notes": ["The remaining notes are on the crystal's structure and ground state.", "The crystal lies 24 meV per atom above another structure of this formula, one from Alexandria in space group R-3m, whose strongest bonds, judged by their lengths, form layers."]}, "run_times": {"this_property": ["Our DFT code, r²SCAN DFPT permittivity and Born charges with their ground state (2 atoms, 9×9×9 k-mesh, 18×18×18 k-mesh for the density and further k-points of its own for the field's response): 1.7 min on 4 vCPUs (AMD EPYC).", "pydefect, image-charge correction: 2 s on 4 vCPUs (AMD EPYC).", "Its runs, timed or not, include those on its reference."]}}